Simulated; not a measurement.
{"formula": "AgBi2InS5", "space_group": "Cmc2_1", "property": "point defect", "of": {"defect": "Mg on In's site"}, "method": {"name": "HSE06 supercell at one k-point, with the atoms held where r²SCAN left them after a search in PBEsol, and corrected for its size", "program": "VASP 6.6.1, with our DFT code for the band gap and the permittivities, and pydefect 0.10.1 for the correction"}, "notes": ["Charges from +1 to −1 were calculated, in a supercell of 54 atoms whose images lie 10.6 Å apart. There, at one mean-value k-point, away from Γ, VASP relaxed ten defect structures with PBEsol, and then, with r²SCAN, the best at each charge that the defect held. A relaxation stops, often at its first step in the second functional, once it is predicted to gain under 4 meV more in the first or 8 meV in the second, and that gain is counted. One that runs out of steps may have up to 50 meV left. The size correction (after Kumagai and Oba) uses a static permittivity of 16 to 84 by axis.", "This Mg has no valence electron left to give once the defect's charge is −1, so at +1 the further holes are on the host's atoms. Only the nearest neighbours are listed, so longer bonds may be left out.", "The remaining notes are on the crystal's structure and ground state.", "r²SCAN puts Cu's and Ag's filled d levels too high, so such a compound's gap is typically 0.6 to 1.1 eV too narrow, and can close.", "With spin–orbit coupling a gap in r²SCAN is usually too narrow, so it needn't be nearer the real one than the gap without."], "caution": "Some of these results are doubtful; see the notes after them.", "structure": {"cell": {"a": 3.923, "b": 17.691, "c": 12.714}, "sites": [["Ag", "4a", 0, 0.0124, 0], ["Bi", "4a", 0, 0.347, 0.2778], ["Bi", "4a", 0, 0.4047, 0.7338], ["In", "4a", 0, 0.2937, 0.9828], ["S", "4a", 0, 0.0033, 0.6972], ["S", "4a", 0, 0.1453, 0.924], ["S", "4a", 0, 0.2064, 0.329], ["S", "4a", 0, 0.2192, 0.6136], ["S", "4a", 0, 0.4347, 0.9328]], "relaxed_in": "r²SCAN", "starting_structure": "a calculated one from the Alexandria database"}, "values": {"host_band_gap_eV": 1.86, "stable_charges": [1, 0, -1], "transition_levels": [{"charges": "+1/0", "above_valence_band_eV": null, "below_conduction_band_eV": null}, {"charges": "0/-1", "above_valence_band_eV": null, "below_conduction_band_eV": null}]}, "ground_state": {"method": "r²SCAN", "program": "our DFT code", "energy_above_hull_meV_per_atom": 46, "magnetic_order": "none"}, "notes_on_the_results": {"notes": ["VASP then ran HSE06 on three of the defect's structures and on the perfect cell, with the atoms held. Those are the states that were stable in r²SCAN or might become so, and the hybrid hasn't tested any other charge. The valence-band top is the perfect cell's highest level, moved by r²SCAN's step from its k-point to the true top, and the gap of 1.9 eV is HSE06's by our DFT code. These values leave out spin–orbit coupling, which narrows the ground state's gap by 0.33 eV.", "A carrier that is widely spread in r²SCAN isn't shown to be localised in the hybrid. In so small a cell its exchange with itself and the size correction then make its level too deep, so that isn't settled. In our tests such acceptors came out 0.15 to 0.35 eV deeper than measured.", "As the Fermi level rises through the gap, the defect's charge goes from +1 to 0, then −1. (+1/0) isn't settled, and came out 0.14 eV above the valence-band top and 1.72 eV below the conduction-band bottom. (0/−1) isn't settled, and came out 0.16 eV above the valence-band top and 1.71 eV below the conduction-band bottom.", "Counting from the valence-band top, the study from r²SCAN's energies, in the same gap, has (+1/−1) at 0.08 eV.", "At a charge of −1, it has 6 S at 2.54 to 2.73 Å, where In had 6 S at 2.57 to 2.77 Å. At a charge of 0, with one unpaired electron and 61% of the atoms' spin on three S, it has 6 S at 2.57 to 2.72 Å, where In had 6 S at 2.57 to 2.77 Å. At a charge of +1, it has 5 S at 2.44 to 2.75 Å, where In had 6 S at 2.57 to 2.77 Å (of which 1 S is now 3.26 Å away), and lies 0.4 Å off the site, and one S atom has moved 1.4 Å off its site, and two S have formed a bond of 2.07 Å."], "on_the_method": {"known_error": "Only two deep acceptors' levels were checked, which were 0.06 and 0.13 eV deeper than measured."}}, "run_times": {"this_property": ["Our DFT code, r²SCAN single point (18 atoms, 24 k-points): 15 s on 4 vCPUs (AMD EPYC).", "Our DFT code, HSE06 single point with band energies (18 atoms, 60 k-points, bands at 3 k-points): 4.1 min on 32 vCPUs (Intel Xeon).", "Our DFT code, r²SCAN single point with band energies (18 atoms, 81 k-points, bands at 4 k-points): 27 s on 4 vCPUs (AMD EPYC).", "Our DFT code, r²SCAN DFPT Γ-point phonons, permittivity and Born charges with their ground state (18 atoms, 81 k-points, further k-points of its own for the field's response): 2.9 min on 16 vCPUs (AMD EPYC).", "Our DFT code, r²SCAN DFPT Γ-point phonons with their ground state (18 atoms, 240 k-points): 4.5 min on 16 vCPUs (AMD EPYC).", "pydefect, finite-size charge corrections, 13 runs: 2 to 4 s each on 4 vCPUs, summing to 38 s.", "Its runs, timed or not, include those on the perfect crystal, and the semilocal search for the defect's structures."]}}